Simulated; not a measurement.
{"formula": "Rb2W3O9(TeO3)", "space_group": "P31c", "property": "band gap under pressure", "method": {"name": "r²SCAN, from cells of slightly less and more volume with the shape and atoms relaxed, at 0 K", "program": "dft", "known_error": "In our tests of r²SCAN on nine mostly stiff crystals without moments, the gap's dE/d ln V was on average 1.0 eV from the measured one and its dE/dP 7 meV per GPa, though a soft crystal's error per GPa can be many times that."}, "notes": ["The slopes leave out spin–orbit coupling, which can change them.", "The remaining notes are on the crystal's structure and ground state.", "In a wide-gap oxide of Ti, V, Nb, Ta, Mo or W, the gap in r²SCAN is typically 0 to 15% below the measured edge of absorption, by our tests.", "With spin–orbit coupling a gap in r²SCAN is usually too narrow, so it needn't be nearer the real one than the gap without."], "caution": "The crystal's structure or ground state is in some doubt; see the notes after the results.", "values": {"gap_slope_with_pressure_meV_per_GPa": -24.3, "gap_slope_with_log_volume_eV": 1.14, "least_direct_gap_slope_with_log_volume_eV": 1.1, "hydrostatic_bulk_modulus_GPa": 47.0}, "structure": {"cell": {"a": 7.315, "c": 12.216}, "sites": [["Rb", "2b", "1/3", "2/3", 0], ["Rb", "2b", "1/3", "2/3", 0.3826], ["W", "6c", 0.1452, 0.339, 0.7137], ["Te", "2a", 0, 0, 0.4549], ["O", "6c", 0.0881, 0.5487, 0.7534], ["O", "6c", 0.1273, 0.248, 0.2033], ["O", "6c", 0.1322, 0.2616, 0.8811], ["O", "6c", 0.1941, 0.3932, 0.5743]], "relaxed_in": "r²SCAN", "starting_structure": "a measured one from the Crystallography Open Database"}, "ground_state": {"method": "r²SCAN", "program": "dft", "energy_above_hull_meV_per_atom": 0, "band_gap_eV": 3.22, "band_gap_with_spin_orbit_eV": 3.01, "magnetic_order": "none"}, "notes_on_the_results": {"notes": ["With 2% less and more volume (steps of 0.02 in ln V), and the shape and atoms relaxed, the pressure changes by +1.01 and −0.87 GPa, which is a bulk modulus of 47.0 GPa. Each 1% of volume changes a by 0.13% and c by 0.74%.", "The r²SCAN gap changes by −23 meV when squeezed and by +22 meV when stretched, so dE/d ln V is 1.14 eV and dE/dP is −24.3 meV per GPa.", "The least direct gap changes by −22 meV when squeezed and by +22 meV when stretched, so its dE/d ln V is 1.10 eV and its dE/dP is −23.3 meV per GPa.", "The remaining notes are on the crystal's structure and ground state.", "The crystal's relaxation moved far from the starting structure.", "The ground state's band edges weren't searched for again with spin–orbit coupling, so its gap with that may be too wide."]}, "run_times": {"this_property": ["r²SCAN relaxation in a fixed cell, 5 runs (36 atoms, 75 k-points): from 23 s (2 steps) to 60 s (7 steps) on 16 vCPUs (AMD EPYC), summing to 3.5 min.", "r²SCAN single point with band energies, 3 runs (36 atoms, bands at 21 k-points): from 17 s (32 k-points) to 18 s (18 k-points) on 16 vCPUs (AMD EPYC), summing to 53 s.", "Together these used 70 vCPU-minutes."]}}